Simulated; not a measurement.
{"formula": "Mg2Pt4AlSi3", "space_group": "P-4m2", "property": "plasma frequency and Fermi velocity", "method": {"name": "r²SCAN", "program": "The DFT code and BoltzTraP2 26.3.1", "known_error": "In our tests on 28 metals, its plasma frequencies missed the measured ones by 13% in the median and were mostly too high, most of all in the magnets Fe and FeSn, at 1.7 and 2.6 times the measured."}, "notes": ["BoltzTraP2 interpolated the bands from 315 irreducible k-points. The sums over the Fermi surface are at 300 K, without spin–orbit coupling. The plasma frequency is Drude's, unscreened. All electrons are taken to have one mean free path λ, which isn't calculated. Correlations that make electrons heavier are left out."], "values": {"plasma_frequency_eV": 4.7, "rms_fermi_velocity_1e5_m_per_s": 5.55, "resistivity_times_mean_free_path_1e-16_ohm_m2": 13.4, "lowest_plasma_frequency_eV": 4.34, "highest_plasma_frequency_eV": 4.86, "resistivity_times_mean_free_path_along_best_axis_1e-16_ohm_m2": 12.6, "resistivity_times_mean_free_path_along_worst_axis_1e-16_ohm_m2": 15.3}, "structure": {"cell": {"a": 3.907, "c": 10.736}, "sites": [["Mg", "2g", 0, 0.5, 0.2582], ["Pt", "1a", 0, 0, 0], ["Pt", "1b", 0.5, 0.5, 0], ["Pt", "2g", 0, 0.5, 0.645], ["Al", "1c", 0.5, 0.5, 0.5], ["Si", "1d", 0, 0, 0.5], ["Si", "2g", 0, 0.5, 0.8621]], "relaxed_in": "r²SCAN", "starting_structure": "a calculated one from the Alexandria database"}, "ground_state": {"method": "r²SCAN", "program": "dft", "energy_above_hull_meV_per_atom": 108, "magnetic_order": "none"}, "notes_on_the_results": {"notes": ["The plasma frequency is 4.86 eV in the ab plane and 4.34 along c, with a root mean square of 4.70. On their own k-mesh, these sums have 0.45 states per eV and atom at the Fermi level.", "The resistivity times λ is 12.6 × 10⁻¹⁶ Ω m² in the ab plane and 15.3 along c, with a harmonic mean of 13.4."]}, "run_times": {"this_property": ["r²SCAN single point with band energies (10 atoms, 294 k-points, bands at 56 k-points): 22 s on 4 vCPUs (Intel Xeon).", "r²SCAN single point with band energies, 4 runs (10 atoms, 294 k-points): from 7 s (bands at 315 k-points) to 25 s (bands at 320 k-points) on 16 vCPUs, summing to 71 s.", "BoltzTraP2, band interpolation and Boltzmann transport, 3 runs (10 atoms, 7 bands): from 6 s (56 irreducible k-points) to 7 s (315 irreducible k-points) on 4 vCPUs (Intel Xeon), summing to 20 s.", "Together these used 22 vCPU-minutes."]}}